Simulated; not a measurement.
{"formula": "CoNiGa2", "space_group": "Cmcm", "property": "magnetic ground state among collinear orders", "method": {"name": "r²SCAN", "program": "dft", "known_error": "On metals of V to Ni other than oxides and halides in our tests, it told rightly whether a magnet has a net moment or is an antiferromagnet in 82 of 96, made strong magnets' net moments 14% too large on average, and gave moments to 13 of 22 that have no magnetic order. Its competing phases and elements may have used any of our builds. Put on one zero, their energies agreed within 0.13 meV per atom in nine of ten, but about one magnetic run in fifty ended in another state."}, "notes": ["The moments are spins alone, and a site's is that within a sphere whose radius is about 0.4 of its atom's shortest bond.", "The polarisation is averaged over about 0.1 eV.", "Moments that are too large can reverse the polarisation's sign, as they do in iron.", "r²SCAN puts the magnetic metals Cr, Fe and Co too low in energy beside many of their compounds, so one that has been made can seem unstable, most of all where that element is among its competing phases.", "In our tests r²SCAN made most magnetic metals' net moments too large, a few by over half. A weak moment can be several times too large, and even a large one may not be real."], "caution": "Some of these results are doubtful; see the notes after them.", "structure": {"cell": {"a": 5.734, "b": 8.144, "c": 4.082}, "sites": [["Co", "4c", 0, 0.1277, 0.25], ["Ni", "4c", 0, 0.6249, 0.25], ["Ga", "8g", 0.2524, 0.3762, 0.25]], "relaxed_in": "r²SCAN", "starting_structure": "a calculated one from the Open Quantum Materials Database"}, "values": {"magnetic_order": "ferromagnetic", "kind_of_order_is_decided_in_this_method": true, "net_moment_μB_per_formula_unit": 1.3, "magnetisation_T": 0.32, "site_moments_μB": {"Co": 1.12, "Ni": 0.29}, "spin_polarisation_at_fermi_level_percent": 24, "list_of_orders": [{"order": "parallel spins", "energy_meV_per_magnetic_atom": 0}, {"order": "spins opposed in none of the Co–Co pairs at 2.92 Å, all at 4.04 Å and all at 4.98 Å", "energy_meV_per_magnetic_atom": 29}, {"order": "spins opposed in 1/4 of the Co–Co pairs at 2.92 Å, 1/4 at 4.04 Å and half at 4.98 Å", "energy_meV_per_magnetic_atom": 31}, {"order": "spins opposed in none of the Co–Co pairs at 2.92 Å, half at 4.04 Å and half at 4.98 Å", "energy_meV_per_magnetic_atom": 55}, {"order": "spins opposed in all of the Co–Co pairs at 2.92 Å, none at 4.04 Å and all at 4.98 Å", "energy_meV_per_magnetic_atom": 91}]}, "ground_state": {"method": "r²SCAN", "program": "dft", "energy_above_hull_meV_per_atom": 35}, "notes_on_the_results": {"notes": ["By their coarse meshes of k-points, the list's energies can be several meV off.", "This is the lowest state found from 11 collinear starts. The list's distances and energies, per Co, are from rougher runs with fewer k-points, on the structure relaxed from parallel spins. With the two compared states relaxed and with the full k-points, the best other state lies 26 meV per Co higher. The list leaves out further states, from +58 up."]}}